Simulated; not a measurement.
{"formula": "AgAl2", "space_group": "P-3m1", "property": "relaxed structure and formation energy", "method": {"name": "r²SCAN", "program": "dft", "known_error": "On alloys and other crystals with few anions or none in our tests, it missed measured formation enthalpies by 0.05 eV per atom and volumes by 1.5% on average. Its competing phases and elements may have used any of our builds. Put on one zero, their energies agreed within 0.13 meV per atom in nine of ten, but about one magnetic run in fifty ended in another state."}, "notes": ["A learned potential took the relaxation's first steps, and DFT finished it. No distortion of lower symmetry was looked for, except any that an order of spins or orbitals brings, so the crystal may be unstable against one.", "The hull is built from a list of measured and predicted phases of these elements, in the same method. Most of those were relaxed by a learned potential and then loosely by DFT, which in a few left the potential's cell as it was.", "In our tests the cohesive energies of 22 transition metals missed by 0.4 eV per atom on average, and a compound carries its elements' errors in proportion.", "The states at the Fermi level are averaged over about 0.1 eV.", "The formation energy is relative to fcc Ag and fcc Al."], "structure": {"cell": {"a": 2.938, "c": 6.57}, "sites": [["Ag", "1a", 0, 0, 0], ["Al", "2d", "1/3", "2/3", 0.3322]], "relaxed_in": "r²SCAN", "before_relaxation": {"source": "a calculated one from the Alexandria database", "space_group": "P-3m1", "cell": {"a": 2.958, "c": 6.685}, "sites": [["Ag", "1a", 0, 0, 0], ["Al", "2d", "1/3", "2/3", 0.3321]]}}, "values": {"formation_energy_eV_per_atom": -0.025, "energy_above_hull_meV_per_atom": 4, "cohesive_energy_eV_per_atom": 3.38, "band_gap_eV": 0.0, "states_at_fermi_level_per_eV_per_atom": 0.24, "unenhanced_sommerfeld_coefficient_mJ_per_K2_per_mol_of_atoms": 0.57, "density_g_per_cm3": 5.47, "volume_Å3_per_atom": 16.37, "magnetic_order": "none", "dimensions_of_bonding": 3, "is_polar": false, "nearest_neighbours_Å": {"Ag–Al": 2.76}, "neighbours": {"Ag": "6 Al at 2.76 Å and 6 Ag at 2.94 Å [cuboctahedron]", "Al": "3 Ag at 2.76 Å and 9 Al (3 at 2.78 and 6 at 2.94 Å) [cuboctahedron]"}, "lowest_mixture_of_other_formulas": [{"formula": "AgAl", "space_group": "Pmmn", "share_of_atoms": 0.667, "formation_energy_eV_per_atom": -0.043, "structure_is_from": "Alexandria"}, {"formula": "Al", "share_of_atoms": 0.333}], "energy_above_that_mixture_meV_per_atom": 4}, "notes_on_the_results": {"notes": ["Another structure of this formula, one built by analogy with a form of AuAl₂, in space group Fm-3m, lies 22 meV per atom above the crystal.", "The relaxed crystal is itself among the listed phases, one from Alexandria.", "No lower state came from starting with parallel spins."]}, "run_times": {"relaxation_and_ground_state": ["The learned potential PET-MAD, first guess at the structure, which DFT may not use (3 atoms): 9 s on 4 vCPUs (AMD EPYC).", "r²SCAN single point, 4 runs (3 atoms): from 5 s (243 k-points, spin-polarised) to 7 s (864 k-points, spin-polarised, light settings) on 4 vCPUs (AMD EPYC), summing to 24 s.", "r²SCAN relaxation (3 atoms, 882 k-points, 9 steps): 11 s on 4 vCPUs (AMD EPYC).", "r²SCAN relaxation (3 atoms, 4,608 k-points, 7 steps): 10 s on 16 vCPUs (AMD EPYC).", "r²SCAN single point with band energies (3 atoms, 1,014 k-points, bands at 449 k-points): 8 s on 4 vCPUs (AMD EPYC).", "Together these used 6.1 vCPU-minutes."]}}